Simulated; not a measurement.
{"formula": "In2SiTe", "space_group": "I-42d", "property": "Seebeck coefficient against doping and temperature", "of": {"carriers": "electrons"}, "method": {"name": "Boltzmann equation at a constant relaxation time, on r²SCAN's bands with spin–orbit coupling and without rVV10", "program": "The DFT code and BoltzTraP2 26.3.1", "known_error": "In our tests on 18 doped crystals with gaps under 1 eV in r²SCAN, it missed 76 measured coefficients by 24 μV/K in the median, and nine in ten by under 100."}, "notes": ["BoltzTraP2 interpolated the bands from 159 k-points that symmetry leaves distinct, and misses further points near the edges by about 1 meV.", "Each mass is that of one parabolic band with as many electrons and the same conductivity or Seebeck coefficient. Those are of the electrons alone, and count the undoped crystal's own among them.", "The values without an axis are for grains of all orientations side by side.", "While one sign of carrier conducts, the coefficient depends on how the relaxation time changes with energy, and not on its length. The second set of values has scattering in proportion to the density of states, which in doped crystals missed measurements by more, nearly always falling short, and sometimes had the wrong sign.", "Doping only moves the Fermi level in the static crystal's bands, which is crude at 10²¹ per cm³. Phonon drag and polarons are left out, and whether the crystal can be so doped or so heated isn't calculated.", "The remaining notes are on the crystal's structure and ground state.", "Without spin–orbit coupling, a narrow gap in r²SCAN+rVV10 of a compound of Sb, Te, Hg or Tl can be too wide as well as too narrow.", "With spin–orbit coupling a gap in r²SCAN+rVV10 is usually too narrow, so it needn't be nearer the real one than the gap without."], "caution": "Some of these results are doubtful; see the notes after them.", "structure": {"cell": {"a": 6.312, "c": 12.643}, "sites": [["In", "8d", 0.2011, 0.25, 0.125], ["Si", "4a", 0, 0, 0], ["Te", "4b", 0, 0, 0.5]], "relaxed_in": "r²SCAN+rVV10", "starting_structure": "a calculated one from the Alexandria database"}, "values": {"net_doping_per_cm3": [1e+18, 1e+19, 1e+20, 1e+21], "seebeck_coefficient_microvolt_per_K": {"300 K": [-158, -59, -86, null], "600 K": [-279, -168, -147, null], "900 K": [-425, -285, -198, null]}, "seebeck_coefficient_with_scattering_by_density_of_states_microvolt_per_K": {"300 K": [-106, -6, 15, null], "600 K": [-186, -36, 47, null], "900 K": [-266, -95, 23, null]}, "seebeck_coefficient_by_axis_microvolt_per_K": {"a": {"300 K": [-158, -59, -85, null], "600 K": [-278, -167, -147, null], "900 K": [-425, -284, -200, null]}, "c": {"300 K": [-158, -60, -88, null], "600 K": [-280, -171, -147, null], "900 K": [-426, -285, -195, null]}}, "conductivity_over_relaxation_time_1e18_per_ohm_m_s": {"300 K": [0.38, 2.8, 16, null], "600 K": [0.31, 2.4, 15, null], "900 K": [0.22, 1.9, 14, null]}, "conductivity_over_relaxation_time_by_axis_1e18_per_ohm_m_s": {"a": {"300 K": [0.39, 2.9, 17, null], "600 K": [0.32, 2.5, 16, null], "900 K": [0.23, 2.0, 14, null]}, "c": {"300 K": [0.34, 2.5, 15, null], "600 K": [0.28, 2.2, 14, null], "900 K": [0.21, 1.7, 13, null]}}, "undoped_seebeck_coefficient_microvolt_per_K": {"600 K": -449, "900 K": -317}, "undoped_seebeck_coefficient_with_scattering_by_density_of_states_microvolt_per_K": {"600 K": -611, "900 K": -408}, "undoped_seebeck_coefficient_by_axis_microvolt_per_K": {"a": {"600 K": -445, "900 K": -316}, "c": {"600 K": -458, "900 K": -319}}, "undoped_conductivity_over_relaxation_time_1e18_per_ohm_m_s": {"600 K": 0.0021, "900 K": 0.045}, "undoped_conductivity_over_relaxation_time_by_axis_1e18_per_ohm_m_s": {"a": {"600 K": 0.0022, "900 K": 0.047}, "c": {"600 K": 0.0019, "900 K": 0.042}}, "undoped_carriers_of_each_sign_per_cm3": {"600 K": 5500000000000000.0, "900 K": 1.7e+17}, "fermi_level_above_the_conduction_band_bottom_eV": {"300 K": [0.04, 0.21, 0.38, null], "600 K": [-0.01, 0.16, 0.35, null], "900 K": [-0.12, 0.07, 0.29, null]}, "conductivity_mass_in_electron_masses": {"300 K": [0.075, 0.1, 0.17, null], "600 K": [0.091, 0.12, 0.19, null], "900 K": [0.13, 0.15, 0.21, null]}, "seebeck_mass_in_electron_masses": {"300 K": [0.066, 0.094, 0.65, null], "600 K": [0.093, 0.17, 0.64, null], "900 K": [0.21, 0.3, 0.68, null]}, "highest_power_factor_over_relaxation_time_1e10_W_per_m_K2_s": {"300 K": 12, "600 K": 42, "900 K": 80}, "doping_at_that_power_factor_per_cm3": {"300 K": 1e+20, "600 K": 4e+20, "900 K": 6e+20}, "seebeck_coefficient_at_that_power_factor_microvolt_per_K": {"300 K": -74, "600 K": -89, "900 K": -118}, "with_a_coefficient_of_at_least_100_microvolt_per_K": {"highest_power_factor_over_relaxation_time_1e10_W_per_m_K2_s": {"300 K": 0.96, "600 K": 42}, "doping_at_that_power_factor_per_cm3": {"300 K": 1e+18, "600 K": 3e+20}, "seebeck_coefficient_at_that_power_factor_microvolt_per_K": {"300 K": -133, "600 K": -101}}, "gap_of_these_bands_eV": 0.73}, "ground_state": {"method": "r²SCAN+rVV10", "program": "dft", "energy_above_hull_meV_per_atom": 81, "magnetic_order": "none"}, "notes_on_the_results": {"notes": ["The undoped crystal's own electrons and holes change the coefficient by 10 μV/K or more up to 10¹⁸ per cm³ at 900 K, and the second set's often at heavier doping and lower temperature too. Those values hang on the gap, and on giving electrons and holes the same relaxation time. r²SCAN usually makes a gap too narrow. HSE06 gives these bands a gap of 0.98 eV.", "The bands have a gap of 0.73 eV, against a gap of 0.86 eV without spin–orbit coupling.", "Within 0.3 eV of their bottom, the conduction bands have minima at Γ (one valley) and at the zone-boundary point k = (0.5, 0.5, 0) (2 valleys, 0.29 eV higher). Here k is in the reciprocal axes of the conventional cell. Valleys with a barrier of under 15 meV between them count as one.", "The undoped values hang on the gap, and the coefficient above all on the assumption that electrons and holes have the same relaxation time. At 600 K they hold only for a perfect crystal, since a real one's defects can outnumber so few carriers. At 300 K the gap is too wide for the sums to give them.", "A null Seebeck coefficient at one doping is where the Fermi level would lie over 0.5 eV beyond the gap, which wasn't calculated.", "The highest power factor is sought among the dopings of 10¹⁷ to 10²¹ per cm³ that give the coefficient the carriers' own sign, and leave the Fermi level within 0.5 eV of the gap. At 600 and 900 K it is still rising at one of those limits. At 300 and 600 K its coefficient is under 100 μV/K in size, so the carriers' own conduction of heat would leave a poor thermoelectric."]}, "run_times": {"this_property": ["r²SCAN single point, 2 runs (8 atoms): 7 s (36 k-points) and 9 s (147 k-points) on 4 vCPUs (AMD EPYC).", "r²SCAN single point with band energies, 4 runs (8 atoms, 5×5×5 k-mesh): from 7 s (bands at 11 k-points) to 19 s (bands at 61 k-points) on 4 vCPUs (AMD EPYC), summing to 50 s.", "r²SCAN+SOC single point with band energies, 4 runs (8 atoms, 75 k-points): from 12 s (bands at 20 k-points) to 37 s (bands at 87 k-points) on 16 vCPUs (AMD EPYC), summing to 94 s.", "BoltzTraP2, band interpolation and Boltzmann transport (8 atoms, 16 bands, 159 irreducible k-points): 9 s on 4 vCPUs (AMD EPYC).", "BoltzTraP2, band interpolation and search for valleys (8 atoms, 16 bands, 159 irreducible k-points): 9 s on 4 vCPUs (AMD EPYC).", "Together these used 31 vCPU-minutes."]}}